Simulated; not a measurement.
{"material": "amorphous SiO₂/largely crystalline HfO₂ with an oxide layer of 50% Ca and 50% Pb", "family": "dipole layers between amorphous silica and largely crystalline hafnia", "design": {"dopant": "Ca", "codopant": "Pb", "share": 50}, "added_cations_1e14_per_cm2": {"Ca": 3.63, "Pb": 3.63}, "method": "Learned potentials made this structure. NEP89 quenched the two films, and PET-MAD relaxed them, and then, with every mass set to 25 u, melted the middle of the stack at 5000 K, held it at 3200 K for 4.5 ps, cooled it to 1400 K in 9 ps and then to 100 K, and relaxed it. r²SCAN at 500 eV (PAW, Γ point, dipole correction) then relaxed it for up to 12 steps, towards 0.12 eV/Å. Atoms tagged 0 stayed where the potentials put them, and those tagged 2 moved as one body. The undoped stacks' and crystalline oxides' values were calculated beforehand in the DFT code, with the same PAW files. A threshold shift is the vacuum step of a blank, which is the same stack with a layer of HfO₂, less this stack's.", "check_against_measurements": "This method missed its check: for six elements, differences between mean shifts were 0.32 V off, where 0.25 was allowed and predicting no change gives 0.44. That supports a large change's direction, and not its size. The other quantities are unchecked. No measured shift was compared for Ca. No measured shift was compared for Pb.", "limits": "There is no silicon channel, gate metal or fixed charge, and the layer was put at the interface by hand. The potentials have no explicit long-range electrostatics. PET-MAD's energies favour large dipoles more than r²SCAN's do, so it probably exaggerates differences between layers. The slab's free faces can set its gap. The melt's height is fixed by an assumed volume for each oxide, which the added thickness mostly repeats.", "note": "This is one small glass. Its step scatters from glass to glass by 0.6 to 1.2 V, depending on the layer, so only the mean of many is a prediction. A state's shares are as the DFT code divides it among the atoms, and another division would give other shares.", "zero_of_the_shifts": "The blank only adds HfO₂ to HfO₂, which should shift nothing, yet its vacuum step lies 0.26 ± 0.05 V from that of the stack with no layer, for an unknown cause. So the zero of these shifts is unsure by about that much, and those from the blank were mostly more negative than the measured ones.", "threshold_shift_of_all_cells_V": {"mean": -0.841, "standard_error": 0.073, "cells": 128, "mean_from_the_stack_with_no_layer": -0.576}, "r2SCAN": {"vacuum_step_hafnia_less_silica_eV": -0.016, "slab_gap_eV": 2.418, "highest_filled_state_shares": {"Si": 0.0, "O": 0.95, "Hf": 0.05, "Ca": 0.0, "Pb": 0.0}, "lowest_empty_state_shares": {"Si": 0.01, "O": 0.3, "Hf": 0.02, "Ca": 0.05, "Pb": 0.62}, "threshold_shift_V": -1.51, "largest_force_left_eV_per_angstrom": 0.105, "dopants": {"Ca": {"effective_coordination_number": 4.41, "oxygen_bond_angstrom": 2.345, "share_of_its_oxygens_on_Si": 0.2, "share_of_its_oxygens_on_Hf": 0.93}, "Pb": {"effective_coordination_number": 3.16, "oxygen_bond_angstrom": 2.289, "share_of_its_oxygens_on_Si": 0.33, "share_of_its_oxygens_on_Hf": 0.67}}, "Si_O_Si_bridges": 43, "oxygens_on_one_Si": 10, "O_O_bonds": 0}, "structure_from_the_learned_potentials": {"cell_angstrom": [10.5, 10.5, 29.0], "elements": "Si Si O O Si O Si O Si Si O O O O O O Si O O Si O O Si O O O O O Si O O O O Si O O Si Si O O Si O Si Si O O Si Si O O O O O O Si O O O O O O O Si O O Si O Si Si O O Si O O O Hf Hf O Hf Hf O Hf Hf O O O O O O Hf O O O O O O O O O Hf Hf O O O Hf Hf O O O Hf O O O O Hf O Hf O O Hf Hf O Hf Hf Hf Hf O O O O O Hf O Hf O O O O O Hf O O O Hf Ca O Ca Pb Pb Pb Ca O O Pb O O O O Ca O", "tags": "1010111100011110001000011011000000011001111000111010100111000110000100011122122211121221221112212221211211121222212111221211212111222211212111221111111111111111", "positions_angstrom": [[9.981, 4.359, 11.442], [3.743, 7.962, 6.128], [8.743, 10.144, 14.976], [6.683, 7.696, 8.023], [8.04, 6.62, 11.32], [1.161, 7.724, 9.511], [7.865, 2.271, 11.987], [2.736, 5.634, 9.21], [7.82, 4.75, 7.181], [2.595, 2.684, 7.457], [5.491, 1.182, 6.294], [3.83, 2.999, 12.481], [6.294, 7.878, 18.157], [7.747, 1.521, 13.452], [5.697, 9.899, 10.618], [7.615, 5.301, 8.699], [2.109, 6.927, 8.437], [10.08, 1.79, 8.293], [4.998, 0.54, 12.991], [6.416, 6.373, 8.907], [4.412, 10.348, 8.256], [3.906, 3.559, 7.776], [4.159, 0.345, 6.72], [8.367, 1.195, 10.864], [7.168, 9.546, 12.837], [9.396, 4.462, 7.017], [4.609, 4.131, 10.273], [4.321, 1.507, 10.428], [6.806, 7.455, 6.411], [1.114, 6.364, 7.305], [6.284, 1.548, 8.79], [2.072, 2.208, 8.893], [2.573, 7.153, 5.275], [4.028, 4.717, 8.897], [5.128, 5.672, 8.244], [0.113, 3.755, 10.043], [10.11, 8.276, 9.538], [6.64, 1.864, 7.225], [7.368, 5.939, 6.155], [0.583, 4.973, 12.393], [9.791, 0.397, 11.062], [8.734, 5.222, 10.945], [8.33, 10.473, 13.492], [9.496, 8.738, 6.483], [3.752, 9.564, 5.828], [1.523, 3.654, 6.784], [4.821, 2.846, 11.23], [0.565, 2.324, 9.478], [7.823, 6.727, 12.882], [0.493, 5.216, 5.088], [6.58, 6.728, 10.494], [6.892, 3.44, 6.948], [9.121, 3.224, 12.313], [9.544, 8.254, 8.044], [1.056, 6.641, 5.713], [9.12, 7.659, 10.639], [10.121, 9.831, 9.94], [0.545, 1.413, 10.849], [3.296, 7.754, 7.692], [2.926, 1.389, 6.566], [8.011, 1.134, 6.828], [9.699, 10.349, 12.583], [6.556, 9.346, 17.506], [10.473, 7.84, 5.53], [5.292, 7.533, 5.795], [9.605, 1.288, 6.799], [10.063, 10.273, 6.418], [5.232, 0.503, 9.501], [0.107, 3.94, 6.08], [7.954, 8.522, 5.941], [10.096, 2.412, 5.691], [5.632, 9.736, 12.274], [5.282, 5.319, 17.696], [0.864, 8.904, 15.572], [1.874, 4.03, 22.095], [8.593, 0.529, 23.477], [7.4, 1.615, 18.623], [4.592, 7.535, 21.902], [3.347, 0.531, 23.487], [6.008, 2.281, 22.376], [9.042, 5.845, 19.021], [2.298, 8.975, 16.957], [4.29, 5.291, 16.012], [9.844, 4.033, 21.891], [0.885, 2.611, 20.293], [9.843, 0.532, 21.895], [4.643, 2.284, 23.853], [0.87, 9.298, 20.263], [4.592, 0.535, 21.899], [0.76, 5.781, 22.377], [3.21, 3.635, 16.49], [4.729, 8.525, 12.897], [0.233, 4.172, 17.883], [9.841, 7.532, 21.892], [1.873, 7.533, 22.097], [5.848, 1.812, 19.983], [9.891, 2.284, 23.851], [7.451, 9.282, 23.901], [7.45, 5.777, 23.906], [9.746, 9.517, 16.55], [6.007, 9.281, 22.379], [6.324, 9.126, 15.887], [6.813, 2.215, 16.88], [2.2, 2.281, 23.912], [1.631, 7.4, 19.746], [0.737, 0.698, 19.52], [0.31, 5.561, 15.34], [2.201, 9.282, 23.911], [5.616, 9.252, 20.333], [3.345, 7.531, 23.489], [7.122, 0.531, 22.085], [4.593, 4.039, 21.901], [1.872, 0.531, 22.099], [3.287, 6.282, 19.704], [0.76, 2.281, 22.38], [9.416, 1.679, 19.042], [10.038, 5.965, 17.183], [6.131, 5.952, 20.212], [9.892, 9.277, 23.851], [8.596, 7.528, 23.478], [9.825, 3.906, 19.604], [7.449, 2.279, 23.9], [4.475, 0.335, 19.767], [4.91, 7.457, 19.674], [0.759, 9.28, 22.38], [4.658, 8.553, 14.965], [7.123, 4.031, 22.087], [3.554, 10.116, 15.797], [9.05, 7.741, 16.667], [5.471, 4.07, 14.884], [7.119, 7.529, 22.093], [3.345, 4.031, 23.488], [9.891, 5.778, 23.848], [8.596, 4.028, 23.476], [0.843, 5.593, 20.274], [0.751, 10.368, 17.689], [4.642, 5.782, 23.863], [7.776, 3.615, 19.122], [2.199, 5.782, 23.908], [7.128, 5.398, 18.492], [3.284, 8.778, 18.909], [7.99, 10.094, 17.824], [4.644, 9.284, 23.857], [6.005, 5.779, 22.384], [4.647, 1.812, 16.297], [3.432, 7.468, 16.17], [7.65, 7.108, 15.036], [2.889, 1.02, 12.747], [1.557, 3.726, 14.944], [4.939, 5.437, 12.988], [2.763, 4.078, 19.911], [5.526, 0.072, 17.981], [2.94, 5.427, 14.252], [1.153, 6.772, 13.627], [2.75, 1.132, 19.232], [1.027, 7.365, 17.87], [6.424, 2.881, 11.601], [5.468, 6.699, 14.859], [7.554, 3.486, 15.293], [8.074, 5.291, 16.566]]}, "structure_after_r2SCAN": {"cell_angstrom": [10.5, 10.5, 29.0], "elements": "Si Si O O Si O Si O Si Si O O O O O O Si O O Si O O Si O O O O O Si O O O O Si O O Si Si O O Si O Si Si O O Si Si O O O O O O Si O O O O O O O Si O O Si O Si Si O O Si O O O Hf Hf O Hf Hf O Hf Hf O O O O O O Hf O O O O O O O O O Hf Hf O O O Hf Hf O O O Hf O O O O Hf O Hf O O Hf Hf O Hf Hf Hf Hf O O O O O Hf O Hf O O O O O Hf O O O Hf Ca O Ca Pb Pb Pb Ca O O Pb O O O O Ca O", "tags": "1010111100011110001000011011000000011001111000111010100111000110000100011122122211121221221112212221211211121222212111221211212111222211212111221111111111111111", "positions_angstrom": [[10.081, 4.486, 11.27], [3.743, 7.962, 6.128], [8.884, 10.41, 14.867], [6.683, 7.696, 8.023], [8.136, 6.786, 11.255], [1.139, 7.699, 9.513], [7.876, 2.333, 11.769], [2.74, 5.641, 9.196], [7.82, 4.75, 7.181], [2.595, 2.684, 7.457], [5.491, 1.182, 6.294], [3.912, 2.946, 12.545], [6.604, 8.05, 17.978], [7.859, 1.642, 13.266], [5.774, 9.923, 10.57], [7.615, 5.301, 8.699], [2.109, 6.927, 8.437], [10.08, 1.79, 8.293], [5.058, 0.492, 12.996], [6.416, 6.373, 8.907], [4.412, 10.348, 8.256], [3.906, 3.559, 7.776], [4.159, 0.345, 6.72], [8.421, 1.207, 10.717], [7.254, 9.612, 12.794], [9.396, 4.462, 7.017], [4.523, 4.112, 10.289], [4.281, 1.476, 10.407], [6.806, 7.455, 6.411], [1.114, 6.364, 7.305], [6.284, 1.548, 8.79], [2.072, 2.208, 8.893], [2.573, 7.153, 5.275], [4.028, 4.717, 8.897], [5.128, 5.672, 8.244], [0.152, 3.858, 9.862], [10.13, 8.374, 9.53], [6.64, 1.864, 7.225], [7.368, 5.939, 6.155], [0.713, 4.807, 12.324], [9.862, 0.449, 10.961], [9.156, 5.66, 10.715], [8.412, 10.589, 13.377], [9.496, 8.738, 6.483], [3.752, 9.564, 5.828], [1.523, 3.654, 6.784], [4.776, 2.803, 11.208], [0.573, 2.378, 9.448], [7.938, 6.7, 12.817], [0.493, 5.216, 5.088], [6.64, 6.733, 10.481], [6.892, 3.44, 6.948], [8.959, 3.484, 11.97], [9.544, 8.254, 8.044], [1.056, 6.641, 5.713], [8.99, 8.063, 10.636], [10.373, 9.941, 9.834], [0.533, 1.567, 10.867], [3.296, 7.754, 7.692], [2.926, 1.389, 6.566], [8.011, 1.134, 6.828], [9.758, 10.377, 12.462], [6.78, 9.493, 17.306], [10.473, 7.84, 5.53], [5.292, 7.533, 5.795], [9.605, 1.288, 6.799], [10.063, 10.273, 6.418], [5.228, 0.514, 9.494], [0.107, 3.94, 6.08], [7.954, 8.522, 5.941], [10.096, 2.412, 5.691], [5.713, 9.742, 12.21], [5.433, 5.819, 17.702], [1.055, 9.072, 15.382], [2.091, 4.085, 21.881], [8.811, 0.584, 23.262], [7.626, 1.704, 18.479], [4.809, 7.59, 21.687], [3.564, 0.586, 23.272], [6.225, 2.336, 22.162], [9.218, 5.944, 18.862], [2.461, 9.146, 16.803], [4.362, 5.498, 16.08], [10.062, 4.088, 21.676], [1.132, 2.693, 20.07], [10.06, 0.587, 21.68], [4.86, 2.34, 23.638], [1.092, 9.355, 20.058], [4.81, 0.59, 21.684], [0.978, 5.836, 22.162], [3.399, 3.915, 16.983], [4.847, 8.49, 12.776], [0.414, 4.269, 17.646], [10.059, 7.587, 21.677], [2.09, 7.588, 21.882], [6.043, 1.883, 19.79], [10.108, 2.339, 23.636], [7.668, 9.337, 23.686], [7.668, 5.832, 23.691], [9.935, 9.667, 16.341], [6.225, 9.336, 22.164], [6.496, 9.238, 15.698], [7.043, 2.393, 16.77], [2.417, 2.336, 23.698], [1.854, 7.464, 19.567], [0.949, 0.763, 19.37], [0.381, 5.555, 15.274], [2.418, 9.337, 23.697], [5.805, 9.284, 20.109], [3.562, 7.586, 23.274], [7.34, 0.586, 21.871], [4.81, 4.094, 21.687], [2.09, 0.586, 21.884], [3.48, 6.338, 19.539], [0.977, 2.336, 22.166], [9.641, 1.784, 18.894], [10.158, 6.176, 17.054], [6.39, 6.026, 20.056], [10.109, 9.332, 23.637], [8.814, 7.583, 23.263], [10.062, 3.969, 19.454], [7.667, 2.334, 23.685], [4.685, 0.36, 19.582], [5.141, 7.461, 19.383], [0.976, 9.336, 22.165], [4.811, 8.653, 14.823], [7.34, 4.086, 21.872], [3.698, 10.264, 15.606], [9.233, 7.883, 16.424], [5.487, 4.094, 15.051], [7.337, 7.584, 21.878], [3.562, 4.086, 23.273], [10.109, 5.834, 23.634], [8.813, 4.084, 23.261], [1.027, 5.644, 20.033], [0.899, 10.486, 17.525], [4.86, 5.837, 23.648], [8.011, 3.683, 19.013], [2.417, 5.837, 23.693], [7.346, 5.44, 18.368], [3.483, 8.836, 18.706], [8.211, 10.25, 17.618], [4.862, 9.339, 23.643], [6.223, 5.834, 22.17], [4.847, 2.065, 16.35], [3.563, 7.61, 16.04], [7.733, 7.192, 14.93], [2.941, 1.009, 13.051], [1.538, 3.651, 15.688], [4.888, 5.304, 13.072], [3.03, 4.127, 19.623], [5.736, 0.2, 17.778], [3.012, 5.313, 14.434], [1.331, 6.548, 13.546], [2.959, 1.149, 18.984], [1.183, 7.484, 17.693], [6.394, 2.839, 11.441], [5.558, 6.754, 14.792], [7.677, 3.634, 15.122], [8.194, 5.412, 16.433]]}, "run_times": ["melt and quench of 2 cells with the learned potential PET-MAD, 64 runs (160 atoms): 2,418 to 5,605 s each on 4 vCPUs (AMD EPYC, Intel Xeon).", "r²SCAN relaxation, 128 runs (160 atoms): 101 to 1,026 s each on 16 vCPUs (AMD EPYC, Intel Xeon).", "HSE06 single point, 4 runs (160 atoms): 413 to 654 s each on 16 vCPUs (AMD EPYC)."]}